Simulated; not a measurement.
{"formula": "Rb2PdC2", "space_group": "P-3m1", "property": "elastic stiffness", "method": {"name": "r²SCAN, from the stresses under strains of about 1% with the atoms relaxed, at 0 K", "program": "dft", "known_error": "In our tests of r²SCAN on semiconductors and insulators without moments, the bulk modulus was typically 6% from the measured one (167 crystals), and the shear modulus 4%, mostly too high (57)."}, "notes": ["The constants are the independent ones, in Voigt's notation, with x along a and y in the plane of a and b.", "The first three moduli are a polycrystal's, as Hill's means of Reuss's and Voigt's bounds, and they give the sound speeds and the Debye temperature. The hydrostatic bulk modulus is a single crystal's, in the limit of zero pressure. The minimum conductivity is Cahill's estimate of what vibrations alone would carry in the same solid fully disordered, at high temperature, and isn't the crystal's.", "An elastically stable crystal can still have unstable vibrations.", "The remaining notes are on the crystal's structure and ground state.", "In an intermetallic compound, boride, carbide or silicide of a transition metal, the gap in r²SCAN can be too wide as well as too narrow."], "caution": "Some of these results are doubtful; see the notes after them.", "structure": {"cell": {"a": 5.386, "c": 5.267}, "sites": [["Rb", "2d", "1/3", "2/3", 0.2834], ["Pd", "1a", 0, 0, 0], ["C", "2c", 0, 0, 0.3801]], "relaxed_in": "r²SCAN", "starting_structure": "a measured one from the Crystallography Open Database"}, "values": {"bulk_modulus_GPa": 34.5, "shear_modulus_GPa": 14.3, "young_modulus_GPa": 37.6, "poisson_ratio": 0.32, "elastically_stable": true, "elastic_constants_GPa": {"C11": 36.8, "C12": 18.1, "C13": 10.2, "C33": 234, "C44": 4.9, "C14": -2.5}, "density_g_per_cm3": 3.78, "hydrostatic_bulk_modulus_GPa": 26.2, "bulk_modulus_bounds_GPa": [26.2, 42.8], "shear_modulus_bounds_GPa": [6.7, 21.8], "universal_anisotropy_index": 12, "bulk_over_shear_modulus": 2.42, "young_moduli_along_x_y_z_GPa": [24.9, 24.9, 231], "linear_compressibilities_along_x_y_z_per_TPa": [17.7, 17.7, 2.73], "longitudinal_sound_speed_km_per_s": 3.76, "transverse_sound_speed_km_per_s": 1.94, "mean_sound_speed_km_per_s": 2.17, "debye_temperature_K": 217, "minimum_lattice_thermal_conductivity_W_per_m_K": 0.48}, "ground_state": {"method": "r²SCAN", "program": "dft", "energy_above_hull_meV_per_atom": 0, "magnetic_order": "none"}, "notes_on_the_results": {"notes": ["The crystal is so anisotropic that its polycrystal's moduli are only a rough guide."]}, "run_times": {"this_property": ["r²SCAN relaxation in a fixed cell for the elastic constants, 4 runs (5 atoms, 144 k-points): from 13 s (3 steps) to 17 s (5 steps) on 4 vCPUs (AMD EPYC), summing to 59 s."]}}